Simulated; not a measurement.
{"formula": "CsAg(NO3)2", "space_group": "C2/m", "property": "relaxed structure and formation energy", "method": {"name": "r²SCAN", "program": "dft", "known_error": "On oxides and halides in our tests, it missed measured formation enthalpies by 0.07 eV per atom and volumes by 1% on average. Its competing phases and elements may have used one too. Put on one zero, their energies agreed within 0.13 meV per atom in nine of ten, but about one magnetic run in fifty ended in another state."}, "notes": ["A learned potential took the relaxation's first steps, and DFT finished it. No distortion of lower symmetry was looked for, except any that an order of spins or orbitals brings, so the crystal may be unstable against one.", "The hull is built from a list of measured and predicted phases of these elements, in the same method. Most of those were relaxed by a learned potential and then loosely by DFT, which in a few left the potential's cell as it was.", "In our tests the cohesive energies of 22 transition metals missed by 0.4 eV per atom on average, and a compound carries its elements' errors in proportion.", "A label such as N1 counts that element's sites, in the structure's order.", "The formation energy is relative to bcc Cs, fcc Ag, N₂ molecules and O₂ molecules.", "Our list of phases has no other structure of this formula, so none was compared.", "r²SCAN puts Cu's and Ag's filled d levels too high, so such a compound's gap is typically 0.8 to 1.5 eV too narrow, and can close."], "values": {"formation_energy_eV_per_atom": -0.692, "energy_above_hull_meV_per_atom": 0, "cohesive_energy_eV_per_atom": 3.71, "band_gap_eV": 3.04, "gap_is_direct": true, "least_direct_gap_eV": 3.04, "density_g_per_cm3": 3.86, "volume_Å3_per_atom": 15.71, "magnetic_order": "none", "dimensions_of_bonding": 3, "is_polar": false, "nearest_neighbours_Å": {"N–O": 1.24, "Ag–O": 2.29, "Cs–O": 3.12}, "neighbours": {"Cs": "13 O at 3.12 to 3.90 Å [6 more O at 4.54 to 4.59 Å]", "Ag": "7 O at 2.29 to 2.91 Å [1 more O at 3.04 Å]", "N1 and N2": "3 O at 1.24 to 1.26 Å", "O1": "1 N at 1.25 Å, 3 Ag (1 at 2.76 and 2 at 2.91 Å) and 2 Cs at 3.71 and 3.90 Å", "O2": "1 N at 1.26 Å, 1 Ag at 2.29 Å (N–O–Ag 116°) and 1 Cs at 3.12 Å", "O3": "1 N at 1.26 Å, 1 Ag at 2.46 Å (N–O–Ag 103°) and 2 Cs at 3.35 Å", "O4": "1 N at 1.24 Å and 2 Cs at 3.13 Å", "O5": "1 N at 1.26 Å, 1 Ag at 2.48 Å (N–O–Ag 95°) and 3 Cs (2 at 3.26 and 1 at 3.71 Å)"}, "shortest_distances_of_other_pairs_Å": {"Ag–N": 2.87, "Cs–N": 3.85}, "lowest_mixture_of_other_formulas": [{"formula": "AgNO3", "space_group": "Pbca", "share_of_atoms": 0.5, "formation_energy_eV_per_atom": -0.3, "structure_is_from": "the Materials Project"}, {"formula": "CsNO3", "space_group": "P3_1", "share_of_atoms": 0.5, "formation_energy_eV_per_atom": -1.072}], "energy_above_that_mixture_meV_per_atom": -6}, "structure": {"cell": {"a": 20.633, "b": 5.572, "c": 5.496, "beta": 96.13}, "sites": [["Cs", "4i", 0.0905, 0, 0.286], ["Ag", "4i", 0.3213, 0, 0.1796], ["N", "4i", 0.2597, 0, 0.6617], ["N", "4i", 0.4611, 0, 0.2344], ["O", "4i", 0.2186, 0, 0.8127], ["O", "4i", 0.2408, 0, 0.436], ["O", "4i", 0.3196, 0, 0.7322], ["O", "4i", 0.4786, 0, 0.7414], ["O", "8j", 0.0702, 0.3051, 0.7781]], "relaxed_in": "r²SCAN", "before_relaxation": {"source": "a calculated one from the Materials Project", "space_group": "C2/m", "cell": {"a": 20.848, "b": 5.762, "c": 5.592, "beta": 93.29}, "sites": [["Cs", "4i", 0.0903, 0, 0.2697], ["Ag", "4i", 0.3203, 0, 0.1882], ["N", "4i", 0.2597, 0, 0.6808], ["N", "4i", 0.4601, 0, 0.2399], ["O", "4i", 0.2214, 0, 0.849], ["O", "4i", 0.2374, 0, 0.4635], ["O", "4i", 0.3199, 0, 0.7275], ["O", "4i", 0.4799, 0, 0.7441], ["O", "8j", 0.0713, 0.3091, 0.7686]]}}, "notes_on_the_results": {"notes": ["Through its 7 O, Ag shares edges with 2 Ag and 2 N, and corners with 2 Ag and 3 N. Through its 3 O, N1 shares an edge with 1 Ag, and corners with 3 Ag. Through its 3 O, N2 shares an edge with 1 Ag. That count leaves out Cs.", "No moments survive from a start with parallel spins.", "The band gap is direct, at a point near k = (0.52, 0.43, 0). The conduction bands are as low at a point near k = (0, 0.43, 0), to within 0.01 eV. Here k is in the reciprocal axes of the conventional cell."]}, "run_times": {"relaxation_and_ground_state": ["r²SCAN single point (20 atoms, 36 k-points, spin-polarised): 19 s on 4 vCPUs (AMD EPYC).", "r²SCAN single point (20 atoms, 135 k-points): 11 s on 16 vCPUs (AMD EPYC).", "r²SCAN relaxation (20 atoms, 36 k-points, 9 steps): 13 s on 16 vCPUs (AMD EPYC).", "r²SCAN single point with band energies, 3 runs (20 atoms, 36 k-points): from 8 s (bands at 32 k-points) to 15 s (bands at 76 k-points) on 16 vCPUs (AMD EPYC), summing to 31 s.", "Together these used 16 vCPU-minutes."]}}